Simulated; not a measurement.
{"formula": "Na4NiRhO6", "space_group": "C2", "property": "refractive index and optical absorption", "method": {"name": "r²SCAN+U by independent particles, moved to HSE06's gap, without excitons, local fields, phonons or spin–orbit coupling", "program": "dft", "known_error": "We have no test on magnets, and in our tests on 54 other crystals with direct gaps over 1.2 eV, it missed the refractive index measured below the gap by 3% on average."}, "notes": ["The onsets share the error of HSE06's gap. In our tests on 44 magnetic insulators of 3d metals, HSE06 missed the measured gap, mostly an edge of absorption, by 0.7 eV on average, and was usually too wide.", "Coordinates of k are in the reciprocal axes of the conventional cell.", "The remaining notes are on the crystal's structure and ground state.", "r²SCAN+U can choose the wrong magnetic order, or give one to a crystal that really has none."], "caution": "Some of these results are doubtful; see the notes after them.", "structure": {"cell": {"a": 5.349, "b": 9.171, "c": 5.584, "beta": 109.24}, "sites": [["Na", "2a", 0, 0, 0], ["Na", "2a", 0, 0.317, 0], ["Na", "2a", 0, 0.661, 0], ["Na", "2b", 0, 0.1575, 0.5], ["Ni", "2b", 0, 0.825, 0.5], ["Rh", "2b", 0, 0.489, 0.5], ["O", "4c", 0.1998, 0.656, 0.7058], ["O", "4c", 0.2556, 0.8466, 0.2929], ["O", "4c", 0.256, 0.9744, 0.7052]], "relaxed_in": "r²SCAN+U (U = 2.4 eV on Ni)", "starting_structure": "a guess, made by putting other elements into another crystal's structure, and relaxing or resizing it with learned potentials"}, "values": {"refractive_index_at_long_wavelengths": 2.79, "electronic_permittivity": 7.92, "refractive_index_at_589_nm": 2.15, "refractive_index_at_589_nm_by_polarisation": {"at 25° from a": 2.27, "at 35° from b": 1.87, "at 37° from c": 2.31}, "birefringence_at_long_wavelengths": 0.78, "birefringence_at_589_nm": 0.436, "abbe_number": null, "onset_of_direct_absorption_at_1_per_μm_eV": 1.56, "onset_above_band_gap_eV": 0.02, "onset_of_direct_absorption_at_10_per_μm_eV": 1.61, "direct_absorption_at_589_nm_per_μm": 44, "efficiency_of_an_ideal_solar_cell_0.5_μm_thick_by_direct_absorption_percent": 30.7}, "ground_state": {"method": "r²SCAN+U", "program": "dft", "energy_above_hull_meV_per_atom": 26, "magnetic_order": "ferrimagnetic"}, "notes_on_the_results": {"notes": ["Every transition is moved up by 1.15 eV, which makes the least direct gap 1.56 eV, as in HSE06. The band gap in HSE06 is 1.53 eV, and without phonons nothing is absorbed between the two.", "The transition across r²SCAN+U's least direct gap, at a point near k = (0.3, 0.3, −0.37), is weak: its Kane energy 2|p|²/m is 0.04 eV, as a mean over polarisations. No transition at that point up to 3.0 eV higher has a mean Kane energy of 1 eV. But absorption is strong just above that gap, so the transition across the least direct gap doesn't describe the edge.", "Up to 9 eV, the mean ε₂, smoothed by 0.1 eV, has peaks of 14 at 1.8 eV, 7.3 at 2.9 eV, 2.3 at 4.4 eV and 6.7 at 6.0 eV.", "Light of 589 nm lies above the direct gap, so the index there is the real part of a complex one, which we haven't tested and which can change fast with the wavelength. The mean index doesn't rise from 656 nm to 486, where it is 2.95 and 2.27, so it has no Abbe number.", "The mean indices, the absorption, its onsets and the efficiency are from n and k averaged over the three principal polarisations, whose permittivities are the eigenvalues of the complex tensor. The electronic permittivity is the mean of those eigenvalues in the static limit, and so needn't be the mean index squared. At 589 nm the three polarisations have indices of 2.06, 2.12 and 2.28, and coefficients 4πk/λ of 15, 28 and 89 per μm. The principal polarisations aren't all linear here, so their indices differ from those of linear ones, which give the birefringence. Where the polarisations differ much, a real film or powder can be far from their mean, depending on its grains' size and orientation. Strong transitions at lower photon energies push at least one polarisation's ε₁ near or below zero there. Local fields and those transitions' lifetimes would move and weaken that resonance, so the values at this wavelength are only rough.", "Sunlight (AM1.5G) offers 27.9 mA/cm² above the band gap of 1.53 eV, of which a film 500 nm thick on a mirror, with no reflection at its front, absorbs 27.0. With only the radiative loss of a perfect absorber with that gap, a film's efficiency would be 30.7%. That is as uncertain as the absorption near the edge.", "The shift exceeds the gap that it corrects, so the strength of the absorption near the edge is uncertain. Where that absorption is strong, the index is uncertain too, even at long wavelengths. In a magnet one shift for all transitions is crude, and those within an ion's own shell, which colour many such crystals, are missing. Its magnetic order, with its orbitals, has less symmetry than the given structure, and so adds to any difference between polarisations. Domains, or warmth, would average that part out.", "HSE06 can hold up moments and open a false gap in a compound of a 4d or 5d metal that is really a metal, as many ruthenates and molybdates are.", "The remaining notes are on the crystal's structure and ground state.", "A distortion to a lower symmetry strains the crystal by up to 1.1% and shifts atoms by up to 0.06 Å, which is averaged out in the structure that is given.", "The crystal has moments on Rh, which has no U, and in our tests on such compounds the gap in r²SCAN+U was typically a third of HSE06's.", "The ground state leaves out spin–orbit coupling, which is strong on Rh, and can change or remove the moments, and with them the order and any gap."]}, "run_times": {"this_property": ["HSE06 single point with band energies (12 atoms, 4×4×4 k-mesh, bands at 7 k-points, spin-polarised): 34 s on 16 vCPUs (AMD EPYC).", "r²SCAN+U single point with independent-particle optics (12 atoms, 7×7×7 k-mesh, 96 bands, k·p interpolation between the k-points, spin-polarised): 97 s on 16 vCPUs (Intel Xeon).", "r²SCAN+U single point with independent-particle optics (12 atoms, 7×7×7 k-mesh, 1 k-point for the optics, 25 empty bands, spin-polarised): 1.8 min on 16 vCPUs (Intel Xeon).", "Together these used 64 vCPU-minutes."]}}